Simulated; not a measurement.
{"formula": "Lu2Ni17", "space_group": "P6_3/mmc", "property": "relaxed structure and formation energy", "method": {"name": "r²SCAN", "program": "dft", "known_error": "On magnetic metals in our tests, it missed measured formation enthalpies by 0.08 eV per atom and volumes by 2% on average. Its competing phases and elements may have used any of our builds. Put on one zero, their energies agreed within 0.13 meV per atom in nine of ten, but about one magnetic run in fifty ended in another state."}, "notes": ["A learned potential took the relaxation's first steps, and DFT finished it. No distortion of lower symmetry was looked for, except any that an order of spins or orbitals brings, so the crystal may be unstable against one.", "The hull is built from a list of measured and predicted phases of these elements, in the same method. Most of those were relaxed by a learned potential and then loosely by DFT, which in a few left the potential's cell as it was.", "In our tests the cohesive energies of 22 transition metals missed by 0.4 eV per atom on average, and a compound carries its elements' errors in proportion.", "The states at the Fermi level are averaged over about 0.1 eV.", "A label such as Lu1 counts that element's sites, in the structure's order.", "The formation energy is relative to hcp Lu (ferromagnetic in r²SCAN, unlike the real metal; the moments lower that metal by about 25 meV per Lu atom) and ferromagnetic fcc Ni.", "Our list of phases has no other structure of this formula, so none was compared.", "r²SCAN can give a metal moments that are too large, or that the real one lacks, and can choose the wrong order."], "structure": {"cell": {"a": 8.172, "c": 7.901}, "sites": [["Lu", "2b", 0, 0, 0.25], ["Lu", "2c", "1/3", "2/3", 0.25], ["Ni", "4f", "1/3", "2/3", 0.6019], ["Ni", "6g", 0.5, 0, 0], ["Ni", "12j", 0.3708, 0.0434, 0.25], ["Ni", "12k", 0.1653, 0.3306, 0.022]], "relaxed_in": "r²SCAN", "before_relaxation": {"source": "a calculated one from the Materials Project", "space_group": "P6_3/mmc", "cell": {"a": 8.214, "c": 8}, "sites": [["Lu", "2b", 0, 0, 0.25], ["Lu", "2c", "1/3", "2/3", 0.25], ["Ni", "4f", "1/3", "2/3", 0.6019], ["Ni", "6g", 0.5, 0, 0], ["Ni", "12j", 0.3658, 0.0379, 0.25], ["Ni", "12k", 0.1654, 0.3308, 0.0193]]}}, "values": {"formation_energy_eV_per_atom": -0.179, "energy_above_hull_meV_per_atom": 11, "cohesive_energy_eV_per_atom": 4.8, "band_gap_eV": 0.0, "states_at_fermi_level_per_eV_per_atom": 1.01, "unenhanced_sommerfeld_coefficient_mJ_per_K2_per_mol_of_atoms": 2.38, "density_g_per_cm3": 9.8, "volume_Å3_per_atom": 12.02, "magnetic_order": "ferromagnetic", "kind_of_order_is_decided_in_this_method": true, "net_moment_μB_per_formula_unit": 9.0, "dimensions_of_bonding": 3, "is_polar": false, "nearest_neighbours_Å": {"Ni–Ni": 2.32, "Lu–Ni": 2.78}, "neighbours": {"Lu1": "18 Ni (6 at 2.87, 6 at 2.95 and 6 at 3.18 Å)", "Lu2": "20 Ni at 2.78 to 3.08 Å", "Ni1": "13 Ni at 2.34 to 2.66 Å and 1 Lu at 2.78 Å", "Ni2": "10 Ni (4 at 2.35, 4 at 2.38 and 2 at 2.49 Å) and 2 Lu at 3.08 Å [icosahedron]", "Ni3": "10 Ni at 2.32 to 2.66 Å and 2 Lu at 2.87 and 2.94 Å [distorted icosahedron]", "Ni4": "9 Ni at 2.36 to 2.57 Å and 3 Lu (1 at 2.95, 1 at 2.98 and 1 at 3.18 Å)"}, "shortest_distances_of_other_pairs_Å": {"Lu–Lu": 3.95}, "lowest_mixture_of_other_formulas": [{"formula": "LuNi5", "space_group": "P6/mmm", "share_of_atoms": 0.632, "formation_energy_eV_per_atom": -0.301, "structure_is_from": "the Materials Project"}, {"formula": "Ni", "share_of_atoms": 0.368}], "energy_above_that_mixture_meV_per_atom": 11}, "measured": ["Measured: density 9.591 g/cm³ (from lattice constants).", "Measured: saturation moment per atom 0.263 μB (possible nickel contamination, not corrected)."], "notes_on_the_results": {"notes": ["The relaxed crystal is itself among the listed phases, one from the Materials Project, and the Materials Project or the COD lists a sample in its space group."]}, "run_times": {"relaxation_and_ground_state": ["The learned potential PET-OMat, first guess at the structure, which DFT may not use (38 atoms): 10 s on 4 vCPUs (AMD EPYC).", "r²SCAN single point (38 atoms, 3×3×3 k-mesh, spin-polarised): 87 s on 4 vCPUs (Intel Xeon).", "r²SCAN single point, 20 runs: from 21 s (38 atoms, 5×5×5 k-mesh, light settings) to 7.5 min (76 atoms, 144 k-points, spin-polarised) on 16 vCPUs (Intel Xeon), summing to 30 min.", "r²SCAN relaxation, 2 runs (spin-polarised): 97 s (38 atoms, 5×5×5 k-mesh, 5 steps) and 7.2 min (76 atoms, 75 k-points, 4 steps) on 16 vCPUs (Intel Xeon).", "r²SCAN single point (38 atoms, 5×5×5 k-mesh, spin-polarised, light settings): 14 min on 32 vCPUs (Intel Xeon).", "r²SCAN single point with band energies (38 atoms, 288 k-points, bands at 68 k-points, spin-polarised): 4.1 min on 16 vCPUs (Intel Xeon).", "Together these used 19 vCPU-hours."]}}